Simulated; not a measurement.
{"case": "Sb in place of Ge or Si at the interface of Si₀.₅Ge₀.₅ on Si(111)", "method": "The results below are calculated by density functional theory, and not measured. Each follows the name of its functional. The learned potential PET-MAD relaxed 249 starting structures. From its lowest and displacements of the best, r²SCAN in our DFT code (PAW, 500 eV, Gaussian smearing of 0.1 eV) relaxed 29 to 0.02 eV/Å on a shifted 3×3 k-mesh, and gave the listed sites' values on 9×9. The cell keeps the clean superlattice's size. HSE06, also in our DFT code, ran on the whole cell at r²SCAN's structures. Its value is its difference from r²SCAN on 3×3, added to r²SCAN's. Taking that on 2×2 instead moves the energies and shifts that are given by up to 0.01 eV. Band edges are the bulk crystal's in the same functional, placed in the cell by the potential at its atoms. For the lower density, only each region's lowest site, and any undistorted rival of a distorted one, were relaxed again by r²SCAN in a wider cell, with spin where they had it and values on 4×4. The meshes leave a change of under about 0.03 eV between the densities unresolved. A site has spin only where a moment is given. Nothing has spin–orbit coupling.", "check_against_measurements": "Eight partition energies, of B, P and As between Si or Ge and SiGe and of Be and Zn at junctions on GaAs and InP, were compared with values worked out from measured concentrations, after scaling to the measured alloy where that differed. r²SCAN had the preferred side right in all eight and missed them by 0.05 eV (root mean square), and HSE06 by 0.07 eV, against 0.12 eV for guessing no preference. Arsenic was tested only against Ge, and the values on Si are means over two ordered alloys, of which that with 25% Ge gave P no preference. No measurement tested the segregation energies to the interface itself, the shifts, the offsets, any interstitial, any other dopant or host, or any other sort of junction.", "numerical_checks": "In 13 cases at such junctions, r²SCAN single points in VASP came within 0.02 eV of our DFT code's for one segregation energy each and any shift, and a finer k-mesh moved those by up to 0.02 eV. A longer search found no lower site for that energy. In eight more, with Li, Na, Cu, Br, Tl, Pb, Sc and Cd, r²SCAN in VASP came within 0.03 eV.", "limits": "This is one ordered interface at 0 K, with one dopant atom in each cell. It has no steps, dislocations, vacancies, clusters or second phases, which can dominate a real sample, and nothing tests whether so much of the dopant would dissolve.", "interface": "Calculated figures here are r²SCAN's, unless another method is named. The cell is a coherent (111) superlattice of 28 Å of Si and 29 Å of Si₀.₅Ge₀.₅, in the diamond structure, at r²SCAN's lattice constant of Si (a = 5.444 Å). The Si₀.₅Ge₀.₅ is compressed by 1.9% in the plane. The Si₀.₅Ge₀.₅ is an ordered stand-in for the random alloy, in which every atom has two Ge and two Si neighbours. The interfaces lie between bilayers. The atoms and the period were relaxed in r²SCAN from the ideal lattice's sites. No intermixed or stepped interface was tried, and there are no dislocations.", "definitions": "The segregation energy is that of the cell with Sb on the lowest site found at the interface, less that with it on the lowest found in one side's interior, both in place of Ge or Si. It is negative where the dopant prefers the interface, which reaches from about 4.5 Å under the boundary to 3.2 Å over it. The boundary is the height at which Si, below, meets Si₀.₅Ge₀.₅. The energies in sites count from that lowest site at the interface. Every cell is neutral and has one dopant, so in an interior too the dopants form a sheet. Its carriers can pass to the other side, 1 to 2 nm away, so that reference isn't a bulk crystal's at a set Fermi level. The shift is the rise that the dopant gives to the bands of Si₀.₅Ge₀.₅ against those of Si, from the electrostatic potential at each side's deep atoms, followed along its slope to the boundary. Only one of the cell's two interfaces is doped. An offset is the edge of Si₀.₅Ge₀.₅ less that of Si. Sb was also tried as an interstitial, with DFT only where the potential put that near the lowest. Sites that replace different atoms are compared at the chemical potentials that the crystals Si and SiGe set.", "warnings": ["The alloy is one ordered arrangement. In r²SCAN two such alloys on Si departed from a steady trend with Ge by about 0.1 eV in the conduction offset and 0.06 eV in donors' energies, so smaller values needn't have a random alloy's sign."], "dopant_density_in_1e14_per_cm2": 1.95, "segregation_energy_eV": {"from the interior of Si": {"r2SCAN": 0.01, "HSE06": 0.01}, "from the interior of Si₀.₅Ge₀.₅": {"r2SCAN": -0.07, "HSE06": -0.06}}, "band_offset_shift_eV": {"r2SCAN": null, "HSE06": null}, "lowest_site_at_the_interface": {"relaxed_in": "r2SCAN", "place": "the third atomic layer of Si", "sort": "in place of Si", "height_over_the_boundary_A": -4.3, "neighbours": "4 Si at 2.55 to 2.58 Å", "replaces_atom": 62}, "partition_energy_eV": {"inside Si₀.₅Ge₀.₅ less inside Si": {"r2SCAN": 0.08, "HSE06": 0.08}}, "band_offsets_eV": {"r2SCAN": {"clean": {"valence": 0.41, "conduction": 0.07}}, "HSE06": {"clean": {"valence": 0.45, "conduction": 0.04}}}, "at_a_lower_density_in_r2SCAN": {"dopant_density_in_1e14_per_cm2": 0.65, "segregation_energy_eV": {"from the interior of Si": 0.02, "from the interior of Si₀.₅Ge₀.₅": -0.05}, "band_offset_shift_eV": null, "neighbours_at_the_interface": "4 Si at 2.56 to 2.57 Å"}, "sites": [{"relaxed_in": "r2SCAN", "place": "the interior of Si", "sort": "in place of Si", "height_over_the_boundary_A": -14.6, "neighbours": "4 Si at 2.55 to 2.57 Å", "replaces_atom": 33, "counts_as_the_interface": false, "energy_eV": {"r2SCAN": -0.01, "HSE06": -0.01}}, {"relaxed_in": "r2SCAN", "place": "the sixth atomic layer of Si", "sort": "in place of Si", "height_over_the_boundary_A": -8.3, "neighbours": "4 Si at 2.55 to 2.58 Å", "replaces_atom": 49, "counts_as_the_interface": false, "energy_eV": {"r2SCAN": -0.01}}, {"relaxed_in": "r2SCAN", "place": "the third atomic layer of Si", "sort": "in place of Si", "height_over_the_boundary_A": -4.3, "neighbours": "4 Si at 2.55 to 2.58 Å", "replaces_atom": 62, "counts_as_the_interface": true, "energy_eV": {"r2SCAN": 0.0, "HSE06": 0.0}, "band_offset_shift_eV": {"r2SCAN": null, "HSE06": null}}, {"relaxed_in": "r2SCAN", "place": "the second atomic layer of Si", "sort": "in place of Si", "height_over_the_boundary_A": -2.0, "neighbours": "4 Si at 2.55 to 2.58 Å", "replaces_atom": 66, "counts_as_the_interface": true, "energy_eV": {"r2SCAN": 0.01}, "band_offset_shift_eV": {"r2SCAN": null}}, {"relaxed_in": "r2SCAN", "place": "the first atomic layer of Si", "sort": "in place of Si", "height_over_the_boundary_A": -1.2, "neighbours": "3 Si at 2.55 Å and 1 Ge at 2.63 Å", "replaces_atom": 72, "counts_as_the_interface": true, "energy_eV": {"r2SCAN": 0.01, "HSE06": 0.0}, "band_offset_shift_eV": {"r2SCAN": null, "HSE06": null}}, {"relaxed_in": "r2SCAN", "place": "the first atomic layer of Si", "sort": "in place of Si", "height_over_the_boundary_A": -1.1, "neighbours": "3 Si at 2.55 Å and 1 Ge at 2.62 Å", "replaces_atom": 71, "counts_as_the_interface": true, "energy_eV": {"r2SCAN": 0.01}, "band_offset_shift_eV": {"r2SCAN": null}}, {"relaxed_in": "r2SCAN", "place": "the interior of Si₀.₅Ge₀.₅", "sort": "in place of Si", "height_over_the_boundary_A": 14.0, "neighbours": "2 Si at 2.53 to 2.57 Å and 2 Ge at 2.58 Å", "replaces_atom": 105, "counts_as_the_interface": false, "energy_eV": {"r2SCAN": 0.12}}, {"relaxed_in": "r2SCAN", "place": "the interior of Si₀.₅Ge₀.₅", "sort": "in place of Ge", "height_over_the_boundary_A": 14.1, "neighbours": "2 Si at 2.54 Å and 2 Ge at 2.58 to 2.62 Å", "replaces_atom": 108, "counts_as_the_interface": false, "energy_eV": {"r2SCAN": 0.07, "HSE06": 0.06}}], "change_in_an_electrons_potential_energy": {"about": "In r²SCAN, with the dopant on that lowest site: the median over the other atoms in slices of 4 Å, against the deep atoms of Si.", "height_over_the_boundary_A": [-27, -22, -17, -14, -10, -6, -2, 2, 6, 10, 15, 18, 22, 26], "eV": [0.08, 0.08, 0.07, 0.04, -0.05, -0.29, -0.26, -0.13, -0.05, 0.0, 0.02, 0.04, 0.05, 0.07]}, "why_null": ["For r²SCAN's shift, HSE06's shift, the lower density's shift and a shift in sites: the doped cell has a partly filled band or bent bands, so that the shift depends on where it's read."], "structures": {"about": "Cartesian positions in Å, both relaxed in r²SCAN. The doped one has the lowest site at the interface, and began from PET-MAD's relaxed structure. Atoms count from 1.", "cell": [[7.6995, 0.0, 0.0], [-3.8497, 6.668, 0.0], [0.0, 0.0, 57.3353]], "boundary_z": 27.82, "clean": ["Si 3.849 0.006 0.681", "Si -1.934 3.334 0.719", "Si 1.935 3.334 0.684", "Si 0.000 -0.005 0.722", "Si 0.005 2.226 1.476", "Si -1.918 5.559 1.490", "Si 1.918 5.554 1.479", "Si 3.846 2.219 1.494", "Si 0.002 2.225 3.837", "Si -1.921 5.558 3.847", "Si 1.920 5.555 3.838", "Si 3.847 2.220 3.849", "Si 1.923 1.111 4.634", "Si 5.777 1.110 4.624", "Si 3.849 4.446 4.624", "Si 0.001 4.444 4.634", "Si 1.923 1.111 6.990", "Si 5.776 1.111 6.983", "Si 3.849 4.446 6.983", "Si 0.000 4.444 6.989", "Si 3.850 0.000 7.771", "Si -1.926 3.333 7.771", "Si 1.926 3.334 7.774", "Si -0.001 -0.001 7.773", "Si 3.849 0.000 10.129", "Si -1.926 3.333 10.129", "Si 1.925 3.334 10.131", "Si -0.001 -0.001 10.130", "Si -0.001 2.222 10.915", "Si -1.925 5.556 10.915", "Si 1.924 5.556 10.916", "Si 3.849 2.222 10.916", "Si -0.001 2.222 13.273", "Si -1.926 5.556 13.273", "Si 1.924 5.556 13.273", "Si 3.849 2.222 13.273", "Si 1.924 1.111 14.059", "Si 5.774 1.111 14.059", "Si 3.849 4.445 14.059", "Si -0.001 4.445 14.059", "Si 1.924 1.111 16.417", "Si 5.773 1.111 16.415", "Si 3.848 4.445 16.417", "Si -0.001 4.445 16.416", "Si 3.849 -0.001 17.203", "Si -1.925 3.333 17.201", "Si 1.923 3.334 17.203", "Si -0.002 0.000 17.202", "Si 3.849 -0.001 19.561", "Si -1.926 3.333 19.558", "Si 1.922 3.334 19.561", "Si -0.003 0.000 19.558", "Si -0.002 2.221 20.348", "Si -1.928 5.556 20.342", "Si 1.925 5.556 20.349", "Si 3.849 2.223 20.343", "Si -0.003 2.221 22.707", "Si -1.929 5.556 22.698", "Si 1.925 5.557 22.708", "Si 3.849 2.224 22.698", "Si 1.928 1.109 23.485", "Si 5.769 1.112 23.493", "Si 3.851 4.442 23.494", "Si -0.004 4.447 23.483", "Si 1.929 1.109 25.842", "Si 5.766 1.114 25.853", "Si 3.852 4.442 25.856", "Si -0.006 4.449 25.838", "Si 3.848 -0.005 26.650", "Si -1.917 3.334 26.647", "Si 1.914 3.334 26.613", "Si -0.001 0.005 26.610", "Si 3.831 -0.016 29.013", "Si -1.897 3.345 29.009", "Ge 1.891 3.325 29.007", "Ge 0.019 0.018 29.002", "Si -0.025 2.229 29.863", "Si -1.913 5.544 29.814", "Ge 1.910 5.573 29.867", "Ge 3.872 2.216 29.812", "Si -0.023 2.210 32.226", "Ge -1.953 5.546 32.211", "Si 1.948 5.569 32.261", "Ge 3.871 2.238 32.247", "Ge 1.904 1.124 33.081", "Si 5.791 1.102 33.052", "Si 3.832 4.455 33.085", "Ge 0.017 4.436 33.043", "Si 1.944 1.122 35.480", "Ge 5.750 1.103 35.447", "Si 3.831 4.435 35.451", "Ge 0.018 4.459 35.477", "Si 3.830 0.011 36.308", "Ge -1.947 3.348 36.316", "Si 1.943 3.324 36.272", "Ge 0.019 -0.010 36.275", "Si 3.829 -0.010 38.675", "Si -1.906 3.345 38.712", "Ge 1.901 3.325 38.669", "Ge 0.019 0.013 38.708", "Si -0.018 2.234 39.535", "Si -1.905 5.547 39.502", "Ge 1.901 5.570 39.541", "Ge 3.868 2.212 39.504", "Si -0.020 2.213 41.903", "Ge -1.947 5.548 41.898", "Si 1.943 5.567 41.938", "Ge 3.868 2.235 41.936", "Ge 1.901 1.125 42.769", "Si 5.795 1.101 42.729", "Si 3.832 4.457 42.762", "Ge 0.018 4.434 42.732", "Si 1.943 1.122 45.165", "Ge 5.753 1.102 45.126", "Si 3.831 4.436 45.129", "Ge 0.019 4.457 45.165", "Si 3.831 0.012 45.989", "Ge -1.949 3.347 45.998", "Si 1.946 3.323 45.955", "Ge 0.019 -0.012 45.961", "Si 3.830 -0.009 48.356", "Si -1.907 3.344 48.395", "Ge 1.905 3.324 48.351", "Ge 0.020 0.011 48.393", "Si -0.016 2.235 49.214", "Si -1.903 5.546 49.187", "Ge 1.900 5.569 49.220", "Ge 3.868 2.210 49.191", "Si -0.018 2.214 51.580", "Ge -1.943 5.547 51.586", "Si 1.942 5.566 51.615", "Ge 3.868 2.233 51.625", "Ge 1.897 1.125 52.456", "Si 5.800 1.098 52.406", "Si 3.830 4.459 52.439", "Ge 0.023 4.431 52.422", "Si 1.938 1.123 54.853", "Ge 5.762 1.098 54.800", "Si 3.825 4.440 54.803", "Ge 0.024 4.452 54.857", "Si 3.834 0.016 55.653", "Ge -1.958 3.345 55.661", "Si 1.955 3.322 55.658", "Ge 0.020 -0.018 55.666"], "doped": ["Si 3.860 -0.003 0.670", "Si -1.923 3.325 0.708", "Si 1.946 3.325 0.673", "Si 0.011 -0.014 0.711", "Si 0.016 2.218 1.461", "Si -1.907 5.550 1.477", "Si 1.929 5.546 1.464", "Si 3.857 2.211 1.480", "Si 0.013 2.217 3.820", "Si -1.910 5.550 3.831", "Si 1.931 5.547 3.821", "Si 3.857 2.212 3.831", "Si 1.933 1.104 4.613", "Si 5.787 1.103 4.602", "Si 3.859 4.438 4.604", "Si 0.011 4.436 4.613", "Si 1.933 1.104 6.966", "Si 5.785 1.103 6.957", "Si 3.858 4.439 6.960", "Si 0.010 4.437 6.966", "Si 3.861 -0.007 7.743", "Si -1.916 3.325 7.742", "Si 1.936 3.327 7.749", "Si 0.008 -0.008 7.745", "Si 3.860 -0.006 10.097", "Si -1.917 3.325 10.097", "Si 1.934 3.327 10.103", "Si 0.008 -0.007 10.099", "Si 0.008 2.215 10.882", "Si -1.915 5.549 10.874", "Si 1.934 5.550 10.884", "Si 3.860 2.215 10.883", "Si 0.008 2.214 13.238", "Si -1.915 5.549 13.226", "Si 1.933 5.551 13.238", "Si 3.859 2.215 13.239", "Si 1.934 1.100 14.015", "Si 5.784 1.104 14.024", "Si 3.862 4.440 14.013", "Si 0.007 4.439 14.013", "Si 1.934 1.097 16.368", "Si 5.783 1.104 16.381", "Si 3.865 4.441 16.366", "Si 0.005 4.439 16.367", "Si 3.859 -0.011 17.160", "Si -1.914 3.328 17.160", "Si 1.938 3.325 17.119", "Si 0.011 -0.009 17.160", "Si 3.856 -0.014 19.518", "Si -1.914 3.331 19.517", "Si 1.937 3.325 19.465", "Si 0.012 -0.010 19.520", "Si 0.025 2.221 20.270", "Si -1.915 5.547 20.309", "Si 1.937 5.531 20.273", "Si 3.853 2.218 20.264", "Si 0.169 2.306 22.609", "Si -1.921 5.548 22.666", "Si 1.936 5.367 22.612", "Si 3.723 2.295 22.603", "Si 1.948 1.081 23.499", "Sb 5.798 1.096 23.493", "Si 3.883 4.436 23.509", "Si -0.010 4.449 23.500", "Si 1.945 1.103 25.858", "Si 5.783 1.102 26.069", "Si 3.864 4.428 25.872", "Si 0.015 4.436 25.856", "Si 3.835 -0.034 26.708", "Si -1.900 3.357 26.703", "Si 1.933 3.321 26.640", "Si 0.046 -0.024 26.667", "Si 3.842 -0.035 29.066", "Si -1.876 3.341 29.061", "Ge 1.911 3.312 29.036", "Ge 0.049 -0.001 29.054", "Si -0.002 2.217 29.896", "Si -1.892 5.529 29.882", "Ge 1.932 5.557 29.900", "Ge 3.891 2.203 29.847", "Si -0.002 2.199 32.258", "Ge -1.935 5.533 32.270", "Si 1.967 5.554 32.294", "Ge 3.890 2.225 32.282", "Ge 1.923 1.116 33.120", "Si 5.812 1.088 33.080", "Si 3.847 4.441 33.125", "Ge 0.039 4.421 33.082", "Si 1.964 1.111 35.515", "Ge 5.769 1.090 35.475", "Si 3.847 4.421 35.486", "Ge 0.039 4.445 35.512", "Si 3.850 -0.001 36.336", "Ge -1.928 3.334 36.344", "Si 1.962 3.310 36.308", "Ge 0.037 -0.023 36.304", "Si 3.848 -0.021 38.700", "Si -1.888 3.332 38.738", "Ge 1.919 3.312 38.700", "Ge 0.037 0.001 38.734", "Si -0.001 2.222 39.560", "Si -1.887 5.534 39.524", "Ge 1.919 5.558 39.565", "Ge 3.886 2.199 39.528", "Si -0.003 2.201 41.924", "Ge -1.930 5.536 41.917", "Si 1.961 5.556 41.959", "Ge 3.886 2.223 41.957", "Ge 1.918 1.112 42.786", "Si 5.811 1.089 42.748", "Si 3.849 4.446 42.779", "Ge 0.035 4.423 42.750", "Si 1.959 1.110 45.179", "Ge 5.769 1.091 45.142", "Si 3.847 4.425 45.143", "Ge 0.035 4.446 45.179", "Si 3.847 0.001 46.000", "Ge -1.933 3.336 46.009", "Si 1.962 3.312 45.966", "Ge 0.035 -0.023 45.972", "Si 3.844 -0.019 48.364", "Si -1.892 3.334 48.403", "Ge 1.919 3.313 48.359", "Ge 0.035 0.000 48.402", "Si -0.002 2.225 49.219", "Si -1.888 5.535 49.193", "Ge 1.914 5.558 49.225", "Ge 3.883 2.200 49.196", "Si -0.005 2.205 51.581", "Ge -1.930 5.537 51.588", "Si 1.955 5.556 51.616", "Ge 3.882 2.223 51.627", "Ge 1.910 1.115 52.454", "Si 5.813 1.089 52.405", "Si 3.843 4.450 52.437", "Ge 0.036 4.421 52.420", "Si 1.950 1.114 54.848", "Ge 5.774 1.088 54.796", "Si 3.838 4.431 54.798", "Ge 0.036 4.443 54.852", "Si 3.846 0.007 55.645", "Ge -1.946 3.336 55.653", "Si 1.968 3.313 55.650", "Ge 0.032 -0.027 55.658"]}, "run_times": ["r²SCAN relaxation in our DFT code, 30 runs (144 atoms): 81 to 246 s each on 16 vCPUs (AMD EPYC).", "search of the dopant's sites with the learned potential PET-MAD (144 atoms): 329 s on 16 vCPUs (Intel Xeon).", "r²SCAN single point in our DFT code, 20 runs (2 to 144 atoms): 4 to 260 s each on 16 vCPUs (AMD EPYC).", "r²SCAN single point in our DFT code, 9 runs (144 atoms): 152 to 279 s each on 32 vCPUs (AMD EPYC).", "HSE06 single point in our DFT code, 5 runs (144 atoms): 124 to 185 s each on 32 vCPUs (AMD EPYC).", "HSE06 single point in our DFT code, 7 runs (2 to 144 atoms): 7 to 137 s each on 16 vCPUs (AMD EPYC).", "r²SCAN relaxation in our DFT code, 4 runs (432 atoms): 217 to 635 s each on 32 vCPUs (AMD EPYC, Intel Xeon).", "r²SCAN single point in our DFT code, 4 runs (432 atoms): 240 to 972 s each on 60 vCPUs (AMD EPYC, Intel Xeon).", "r²SCAN band edges of a bulk crystal in our DFT code, 4 runs (2 to 8 atoms): 4 to 33 s each on 16 vCPUs (AMD EPYC).", "HSE06 band edges of a bulk crystal in our DFT code, 2 runs (2 to 8 atoms): 6 to 48 s each on 16 vCPUs (AMD EPYC)."]}